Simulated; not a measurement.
{"formula": "Y8SiTe3Se3", "space_group": "R-3m", "property": "Bader charges", "method": {"name": "r²SCAN+rVV10, with Bader's analysis of the density", "program": "our DFT code", "known_error": "In our tests on over 100 crystals, our DFT code's and VASP's mean charges of an element differed by 0.01 e in the median, and by about 0.3 e at most, in perchlorates, where our DFT code's match a calculation with all the electrons."}, "notes": ["Sites are numbered by element in the order of the structure's list, and are given only where an element's atoms differ by 0.05 e or more.", "A Bader charge is not an oxidation state: in a salt it's usually smaller, and in an alloy it also counts how the atoms share the space.", "Our own script averages the atoms' charges, and gives any maximum of the density on a bond between two like atoms of a non-metal or metalloid to those atoms.", "Electrons between the atoms, as in an electride, count as an atom's unless the density has a maximum there.", "The values leave out spin–orbit coupling."], "structure": {"cell": {"a": 8.28, "c": 20.872}, "sites": [["Y", "6c", 0, 0, 0.2609], ["Y", "18h", 0.1638, 0.8362, 0.0738], ["Si", "3a", 0, 0, 0], ["Te", "9d", 0.5, 0, 0.5], ["Se", "9e", 0.5, 0, 0]], "relaxed_in": "r²SCAN+rVV10", "starting_structure": "a calculated one from the Alexandria database"}, "values": {"mean_charges_e": {"Y": 1.54, "Si": -2.28, "Te": -1.58, "Se": -1.78}, "charges_of_unlike_sites_e": {"Y1": 1.69, "Y2": 1.49}, "mean_basin_volumes_Å3": {"Y": 19.7, "Si": 33.9, "Te": 41.1, "Se": 32.9}}, "ground_state": {"method": "r²SCAN+rVV10", "program": "our DFT code", "energy_above_hull_meV_per_atom": 63, "magnetic_order": "none"}, "run_times": {"this_property": ["Our DFT code, r²SCAN+rVV10 single point with Bader charges (15 atoms, 6×6×6 k-mesh): 21 s on 16 vCPUs (AMD EPYC)."]}}